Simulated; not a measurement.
{"formula": "YSc2", "space_group": "C2/m", "property": "Bader charges", "method": {"name": "r²SCAN, with Bader's analysis of the density", "program": "our DFT code", "known_error": "In our tests on over 100 crystals, our DFT code's and VASP's mean charges of an element differed by 0.01 e in the median, and by about 0.3 e at most, in perchlorates, where our DFT code's match a calculation with all the electrons."}, "notes": ["Sites are numbered by element in the order of the structure's list, and are given only where an element's atoms differ by 0.05 e or more.", "A Bader charge is not an oxidation state: in a salt it's usually smaller, and in an alloy it also counts how the atoms share the space.", "Our own script averages the atoms' charges, and gives any maximum of the density on a bond between two like atoms of a non-metal or metalloid to those atoms.", "Electrons between the atoms, as in an electride, count as an atom's unless the density has a maximum there.", "The remaining notes are on the crystal's structure and ground state.", "r²SCAN can give a metal moments that are too large, or that the real one lacks, and can choose the wrong order."], "structure": {"cell": {"a": 12.384, "b": 3.439, "c": 8.072, "beta": 104.71}, "sites": [["Y", "4i", 0.1854, 0, 0.143], ["Sc", "4i", 0.1338, 0, 0.5276], ["Sc", "4i", 0.4688, 0, 0.2076]], "relaxed_in": "r²SCAN", "starting_structure": "a calculated one from the Alexandria database"}, "values": {"mean_charges_e": {"Y": 0.06, "Sc": 0.03}, "charges_of_unlike_sites_e": {"Sc1": -0.19, "Sc2": 0.26}, "mean_basin_volumes_Å3": {"Y": 30.3, "Sc": 25.8}, "electrons_outside_the_atoms_per_formula_unit": 0.13}, "ground_state": {"method": "r²SCAN", "program": "our DFT code", "energy_above_hull_meV_per_atom": 38, "magnetic_order": "antiferromagnetic"}, "notes_on_the_results": {"notes": ["The density has maxima away from the nuclei, whose 0.13 electrons per formula unit belong to no atom."]}, "run_times": {"this_property": ["Our DFT code, r²SCAN single point with Bader charges (12 atoms, 288 k-points, spin-polarised): 2.1 min on 16 vCPUs (AMD EPYC)."]}}